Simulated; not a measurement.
{"series": "Impurities in place of the oxide's cation at interface 1, in a stack of amorphous HfO₂ and amorphous SiO₂ between TiN(001) electrodes with 1.7 more O per nm², by the element", "what_changes": "the element", "about": "These values are gathered from the members' own records, and the series may have further members that aren't given here. A pair of members is compared in the methods that have both. The methods disagree on it if two put it in opposite orders, each by more than any stated margin, and it's otherwise too close to tell if one is within that margin. Signs are counted likewise. A percentage is null where the mean size is within the margin. Agreement between methods doesn't show that they're right.", "quantities": [{"quantity": "the formation energy at the electrode's Fermi level, with atoms from their elements, in eV"}, {"quantity": "the shift of the electron barrier at the nearer interface, in eV", "methods_and_checks": ["Plane-wave PAW DFT, with waves that fade out about a cutoff of 510 eV and end at 561, a shifted 2×2×1 k-mesh and 0.2 eV of Gaussian smearing, extrapolated to none. The meta-GGA r²SCAN relaxed all the atoms, and so did the screened hybrid HSE06 for a defect that was put over 3.5 Å into the oxide. The other values, with the meta-GGA LAK's and the GGA PBEsol's, are single points on r²SCAN's structures. Each functional's last run had a search for lower electronic states, and a free spin unless a note says otherwise. A hybrid gives the oxide the widest gap of these, and is the least suited to the metal. Against 10 measured barriers for electrons, in stacks with stoichiometric interfaces, HSE06 was 1.34 eV off on average (42% of their size), mostly too low. That failed our check, as it did no better between like cases than predicting no change. Against 8 measured barriers for electrons, in stacks with oxidised interfaces, HSE06 was 0.80 eV off on average (25% of their size), mostly too low. That failed our check, as it did no better between like cases than predicting no change. A defect's shift of the barrier had the measured sign in 9 of 9 cases in HSE06, as a median over sites, though 7 of those medians were under 0.1 eV. No formation energy or size of a shift was checked. The cell is neutral, so any charge on the defect comes from the electrodes, whose Fermi level sets it. Every value is for this cell's 8.6 × 10¹³ defects per cm², with no correction to a lone defect. Inside the oxide that density favours smaller charges, lowers a positive defect's levels and raises a negative one's. No value has vibrations or temperature. The clean stack has fields of its own, which a charged defect feels: its bands fall towards the boundary between the oxides from both sides, by about 1.2 eV through the SiO₂. The site lies 2.6 Å from the electrode's outer plane at interface 1, where Hf140 had six O and one N."], "agreement": {"margin": 0.02, "all methods": {"on_each_pair's_order": {"agree": 19, "disagree": 0, "too_close_to_tell": 2}}, "LAK against HSE06": {"on_each_pair's_order": {"agree": 20, "disagree": 0, "too_close_to_tell": 1}, "mean_difference": 0.00714, "mean_absolute_difference_as_percent_of_the_mean_size": 9.7}, "r²SCAN against HSE06": {"on_each_pair's_order": {"agree": 20, "disagree": 0, "too_close_to_tell": 1}, "mean_difference": 0.00429, "mean_absolute_difference_as_percent_of_the_mean_size": 11.8}, "PBEsol against HSE06": {"on_each_pair's_order": {"agree": 19, "disagree": 0, "too_close_to_tell": 2}, "mean_difference": -0.0114, "mean_absolute_difference_as_percent_of_the_mean_size": 21.5}}}]}